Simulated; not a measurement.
{"formula": "BaAl4Se7", "space_group": "Pmn2_1", "property": "spin–orbit splittings at the band edges", "method": {"name": "r²SCAN with spin–orbit coupling", "program": "dft", "known_error": "In our tests on 11 semiconductors with no atom heavier than tellurium, r²SCAN's split-off energies were typically 5% under the measured ones (in Carrier and Wei, arXiv:cond-mat/0403409), while its gaps are usually too narrow, and its spin splittings have had only one test against measurement (Sakano et al., arXiv:1205.3005)."}, "notes": ["The bands, and so the gap, were made self-consistent with spin–orbit coupling, with no atom moved.", "Coordinates of k are in the reciprocal axes of the conventional cell.", "The remaining notes are on the crystal's structure and ground state.", "The gap in r²SCAN+rVV10 is typically 20 to 30% too narrow, by our tests."], "structure": {"cell": {"a": 15.454, "b": 6.515, "c": 6.191}, "sites": [["Ba", "2a", 0, 0.1526, 0], ["Al", "4b", 0.1199, 0.6695, 0.3723], ["Al", "4b", 0.2485, 0.1845, 0.3896], ["Se", "2a", 0, 0.8634, 0.4939], ["Se", "4b", 0.1138, 0.3234, 0.4862], ["Se", "4b", 0.1152, 0.6887, 0.9894], ["Se", "4b", 0.2452, 0.1744, 0.9951]], "relaxed_in": "r²SCAN+rVV10", "starting_structure": "a calculated one from the Alexandria database"}, "values": {"r²SCAN_gap_without_the_coupling_eV": 2.85, "r²SCAN_gap_with_the_coupling_eV": 2.83, "valence_top_at": "zone-boundary point k = (0.5, 0, 0.5)", "conduction_bottom_at": "Γ", "valence_spin_splitting_meV": 0, "valence_spin_splitting_coefficient_α_eV_Å": "under 0.05", "conduction_spin_splitting_meV": 0, "conduction_spin_splitting_coefficient_α_eV_Å": "under 0.05"}, "ground_state": {"method": "r²SCAN+rVV10", "program": "dft", "energy_above_hull_meV_per_atom": 12, "magnetic_order": "none"}, "notes_on_the_results": {"notes": ["Without the coupling, neither edge is a threefold level that lies clear of the other bands, so no split-off energy is given.", "Spins at the valence edge: the band's two branches lie within 1 meV of each other. Near the zone-boundary point k = (0.5, 0, 0.5) they have no splitting that is linear in k, or one with a coefficient under 0.05 eV Å. The fit gives about 0.034, which is too small to be resolved here.", "Spins at the conduction edge: the band's two branches lie within 1 meV of each other. Near Γ they have no splitting that is linear in k, or one with a coefficient under 0.05 eV Å. The fit gives about 0.049, which is too small to be resolved here."]}, "run_times": {"this_property": ["r²SCAN single point (24 atoms, 18 k-points): 38 s on 4 vCPUs (Intel Xeon).", "r²SCAN single point (24 atoms, 60 k-points): 22 s on 16 vCPUs (Intel Xeon).", "r²SCAN single point with band energies, 2 runs (24 atoms, 18 k-points): 26 s (bands at 36 k-points) and 37 s (bands at 15 k-points) on 16 vCPUs (Intel Xeon).", "r²SCAN+SOC single point with band energies (24 atoms, 18 k-points, with a search for the band edges over many further k-points): 5.2 min on 16 vCPUs (Intel Xeon).", "Together these used 1.8 vCPU-hours."]}}